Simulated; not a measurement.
{"formula": "Ca6Si2NF", "space_group": "Fm-3m", "property": "effective masses", "method": {"name": "r²SCAN without spin–orbit coupling or phonons, as the bare bands' conductivity masses, averaged over each edge's carriers at 300 K", "program": "The DFT code and BoltzTraP2 26.3.1"}, "notes": ["The distance to the next band is the least at one k-point, among the states within 0.1 eV of the edge."], "caution": "Some of these results are doubtful; see the notes after them.", "structure": {"cell": {"a": 9.524}, "sites": [["Ca", "24e", 0.2426, 0, 0], ["Si", "8c", 0.25, 0.25, 0.25], ["N", "4a", 0, 0, 0], ["F", "4b", 0.5, 0.5, 0.5]], "relaxed_in": "r²SCAN", "starting_structure": "a calculated one from the Alexandria database"}, "values": {"electron_mass_mₑ": 0.14, "electron_density_of_states_mass_mₑ": 0.34, "effective_density_of_conduction_states_at_300_K_per_cm3": 5e+18, "conduction_bottom_at": "Γ", "distance_to_the_next_conduction_band_eV": 0.0, "hole_mass_mₑ": 0.14, "hole_density_of_states_mass_mₑ": 0.5, "effective_density_of_valence_states_at_300_K_per_cm3": 9e+18, "valence_top_at": "Γ", "distance_to_the_next_valence_band_eV": 0.0}, "ground_state": {"method": "r²SCAN", "program": "dft", "energy_above_hull_meV_per_atom": 0, "magnetic_order": "none"}, "notes_on_the_results": {"notes": ["Two bands meet at the conduction bottom, to within 5 meV.", "Three bands meet at the valence top, to within 5 meV.", "The gap of these bands, 0.39 eV, is well under HSE06's with spin–orbit coupling, 0.66, so a light band's mass is probably too light.", "A check of the slopes at some points suggests that the interpolation makes the electrons about 7% too light.", "The remaining notes are on the crystal's structure and ground state.", "In r²SCAN, a gap as narrow as this crystal's is often half the real one, or less."], "on_the_method": {"known_error": "These bands' gap is far from HSE06's, which our tests don't cover, and a light band's mass can then be off by a factor of two or more."}}, "run_times": {"this_property": ["r²SCAN single point with band energies, 3 runs (10 atoms, 5×5×5 k-mesh): from 7 s (bands at 16 k-points) to 15 s (bands at 54 k-points) on 4 vCPUs (AMD EPYC), summing to 33 s.", "r²SCAN single point with band energies, 3 runs (10 atoms, 5×5×5 k-mesh): from 9 s (bands at 139 k-points) to 12 s (bands at 320 k-points) on 16 vCPUs (AMD EPYC), summing to 32 s.", "BoltzTraP2, band interpolation and Boltzmann transport (10 atoms, 5 bands, 244 irreducible k-points): 6 s on 4 vCPUs (AMD EPYC).", "Together these used 11 vCPU-minutes."]}}